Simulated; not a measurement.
{"formula": "YCuMnTe3", "space_group": "Cmcm", "property": "electronic permittivity and Born charges", "method": {"name": "HSE06 perturbation theory, with the ions held, on the structure from r²SCAN+rVV10, in its magnetic order", "program": "dft", "known_error": "In our tests of HSE06 on 15 magnetic insulators, beside four in which it gave no value or didn't finish, the electronic permittivity was typically 6% from the measured one, and no crystal's mean error was much over 10%, except in two compounds of Eu, whose values were 20 and 51% too high, but no tested crystal was made of layers or chains."}, "notes": ["The structure's stability wasn't tested in HSE06.", "The remaining notes are on the crystal's structure and ground state.", "The ground state's two gaps alone don't show whether spin–orbit coupling has inverted the bands.", "Without a U, the gap in r²SCAN+rVV10 of a compound with moments on an open d shell can be several times too narrow.", "With spin–orbit coupling a gap in r²SCAN+rVV10 is usually too narrow, unless the bands are inverted, so it needn't be nearer the real one than the gap without.", "r²SCAN+rVV10 can choose the wrong magnetic order, or give one to a crystal that really has none."], "caution": "Some of these results are doubtful; see the notes after them.", "structure": {"cell": {"a": 4.131, "b": 14.502, "c": 11.302}, "sites": [["Y", "4a", 0, 0, 0], ["Cu", "4c", 0, 0.479, 0.25], ["Mn", "4c", 0, 0.8669, 0.25], ["Te", "4c", 0, 0.0857, 0.25], ["Te", "8f", 0, 0.3527, 0.0742]], "relaxed_in": "r²SCAN+rVV10", "starting_structure": "a calculated one from the Open Quantum Materials Database"}, "values": {"electronic_permittivity": null, "refractive_index": null, "principal_refractive_indices": null, "birefringence": null, "reflectance_below_the_gap": null, "electronic_polarisability_Å3_per_formula_unit": null, "electronic_permittivity_tensor": null, "born_charges_e": null}, "ground_state": {"method": "r²SCAN+rVV10", "program": "dft", "energy_above_hull_meV_per_atom": 83, "magnetic_order": "antiferromagnetic"}, "notes_on_the_results": {"notes": ["The numbers that follow are only as calculated, and are too unsure to count as results. The response to a field didn't converge with the k-points of our usual mesh, and a run on a finer one gave no result.", "Electronic permittivity ε∞, with the ions held: 9.26 along a, 6.26 along b and 8.53 along c, with a mean of 8.02. Well below the gap and above the vibrations, the mean gives a refractive index of 2.831, and the birefringence is 0.541. Light that passes straight through the layers has indices of 2.920 and 3.043, which differ by 0.123.", "Born charges in e, as means over directions: Y +3.77 (principal values +1.58, +4.37 and +5.37), Cu +0.21, Mn +2.23 (principal values +1.19, +2.05 and +3.44), Te1 −1.84 (principal values −3.26, −1.16 and −1.10), Te2 −2.19 (principal values −3.44, −2.18 and −0.94).", "Where the gap without exact exchange is narrow or closed, as it is here, HSE06's electronic permittivity can be far off.", "Spin–orbit coupling may invert the bands, and these values, which leave it out, could then be far off."]}, "run_times": {"this_property": ["HSE06 single point (12 atoms, 24 k-points, spin-polarised): 1.9 min on 16 vCPUs (Intel Xeon).", "HSE06 DFPT permittivity and Born charges with their ground state (12 atoms, 24 k-points, spin-polarised): 38 min on 32 vCPUs (Intel Xeon).", "PBEsol+U single point, 5 runs (12 atoms, spin-polarised): from 16 s (20 k-points, light settings) to 51 s (108 k-points) on 4 vCPUs (Intel Xeon), summing to 2.3 min.", "PBEsol+U search for the lowest filling of the orbitals, 2 runs (12 atoms, 10 k-points, spin-polarised, light settings): 24 to 27 s each on 4 vCPUs (Intel Xeon).", "PBEsol+U single point with band energies (12 atoms, 108 k-points, bands at 100 k-points, spin-polarised): 46 s on 16 vCPUs (Intel Xeon).", "PBEsol+U single point with band energies (12 atoms, 108 k-points, bands at 9 k-points, spin-polarised): 58 s on 4 vCPUs (Intel Xeon).", "HSE06 DFPT permittivity and Born charges with their ground state, unfinished (12 atoms, 108 k-points, spin-polarised): 10 h on 32 vCPUs (Intel Xeon).", "Together these used 341 vCPU-hours."]}}